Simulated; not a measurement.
{"what": "Modifying a surface, as before an etch: NH₂ replaced by F, on a rearranged form of α-cristobalite SiO₂(101) with NH₂", "coverage": "1 exchange in the cell, which is 0.6 per nm², or 1/4 for each (1×1) cell of the unreconstructed face", "series": "The coverage changes, through 1, 2, 4, 6 and 8 in the cell.", "method": "Plane-wave PAW DFT in our DFT code, with a smooth cutoff centred on 570 eV, a Γ-centred 2×2 mesh, a dipole correction, and Gaussian smearing of 0.02 eV, extrapolated to zero. Slabs and gases were relaxed in r²SCAN+rVV10. RPBE, rev-vdW-DF2 and HSE06 are single points on the r²SCAN+rVV10 structures and lattice, and of those only rev-vdW-DF2 has dispersion. The cell keeps the untreated lattice, so a modified layer can be strained. Energies have no zero-point, thermal or spin–orbit terms, and none is a barrier. Each slab's energy had a search for lower electronic states, spin-polarised ones included (a lighter one in HSE06). Each gas is the lowest of a few shapes, in each functional's own lowest spin, which needn't be the measured ground state.", "starting_surface": "H₂₄N₈O₅₆Si₃₂, over 163.2 Å². The slab was cut from the bulk crystal, with two sheets of tetrahedra. Its lowest layers are held at the bulk's places, and their cut bonds are capped with H. Its top was annealed with the learned potential PET-MAD-S 1.6, and r²SCAN+rVV10 then chose among several forms. Its top sheet keeps the crystal's tilts. In r²SCAN+rVV10 another pattern of tilts is lower, by 9 meV for each NH₂. All that, and any count in its name, describes the surface as it was first made. A further search with nothing added, on learned potentials and then in DFT, found a rearranged form, which is the start here. Its energy against the first, in eV a cell, is -0.12 in r²SCAN+rVV10, +0.04 in RPBE and -0.10 in rev-vdW-DF2. Back bonds broken: none. New ones: none. A real surface needn't have this form.", "search": "Basin hopping with short anneals, on the learned potentials PET-MAD-XS and PET-MAD-S (1.6), which have no spin, tried 4,244 structures, with the added atoms on the surface, in its bonds and beneath it. The lowest from a search that began on the surface as it was first made was a start and a candidate too. The lowest structures with other added elements were also tried here, first on a learned potential. The surface's own atoms could move, but none was added or lost beyond the exchange, which fixes only the net composition. A structure didn't count if a molecule had come off (but for a hydride that hydrogen bonds hold), if two like added atoms had bonded, if one lay among the held atoms, or if it stood over 6 Å above the starting top. DFT calculated 11 of them and relaxed 10, with PET-MAD-S choosing the optimiser's steps. The lowest in this cell needn't be the real surface's form, nor one that it can reach.", "known_errors": "This surface's values haven't been checked against measurements. On elemental metals, r²SCAN+rVV10 overbound 14 measured adatoms by a mean 12% of their bonds (0.41 eV), and RPBE erred by 5%. Against nine measured enthalpies of reactions among main-group gases, the bare electronic energies were off by a mean 2% (0.16 eV) in r²SCAN+rVV10, 8% in RPBE, 5% in rev-vdW-DF2 and 2% in HSE06. Against four of tungsten's fluorides, which also lack spin–orbit coupling, r²SCAN+rVV10 overbound by a mean 7% (0.9 eV). Removal energies haven't been checked against measurements, and aren't etch rates. They can jump by several eV between coverages, with how well the hole heals. Of about 1,600 whose remaining atoms another calculation also reached, a fifth were over 10% lower with the rest in its lowest known form. RPBE's removal energies can be far below the others'. In one test each on Si, TiN and HfO₂, relaxing the slabs in RPBE at its own volume raised them by 1, 5 and 19% (up to 0.65 eV), which closed under a fifth of that difference. A second search, twice as hard and from another seed, ended over 0.05 eV a cell above or below the first in 3 of 78 plain overlayers, and in 33 of 76 rebuilt layers. Those 33 differed by a median 3% of the mean reaction energy (0.04 eV), and four by over 10%. On the same structures and one k-point, VASP differed from our DFT code by a mean 0.7% in both 173 reaction energies (0.01 eV) and 100 removal energies (0.03 eV).", "lowest_structure_in_r²SCAN+rVV10": "The added atoms lie on the surface, and break none of its back bonds.", "reaction_energies_eV (negative is downhill)": [{"reaction": "NH₂(surface) + HF(g) → F(surface) + NH₃(g)", "mean_from_the_starting_surface": {"r²SCAN+rVV10": -0.82, "RPBE": -0.89, "rev-vdW-DF2": -0.73, "HSE06": -0.83}, "methods_on_its_sign": "they agree"}, {"reaction": "NH₂(surface) + 1/2 F₂(g) → F(surface) + 1/2 N₂(g) + H₂(g)", "mean_from_the_starting_surface": {"r²SCAN+rVV10": -2.64, "RPBE": -2.78, "rev-vdW-DF2": -2.6, "HSE06": -2.62}, "methods_on_its_sign": "they agree"}], "the_modified_layer": {"about": "All in r²SCAN+rVV10, as means over each group. For the surface's own atoms, two numbers are the values before and after the modification. Bonds are judged by distance. A back bond joins two of the starting surface's atoms, other than H and terminal groups, and counts as broken once it's 25% longer or another atom has gone into it. ICOHP (more negative for a stronger covalent bond, and not a bond energy) and the bond order ICOBI come from our DFT code's own, still provisional projection, and compare only between bonds of the same elements. Bader's charges are left out where their basins are in doubt. Löwdin's depend on the projection, and show only trends.", "added_atoms": [{"atoms": "1 F, bonded to 1 Si", "height_over_those_Å": 1.44, "Bader_charge_e": -0.87, "Löwdin_charge_e": -0.49, "F–Si": {"length_Å": 1.583, "ICOHP_eV": -8.96, "ICOBI": 0.66}}], "lowest_and_highest_added_atom_over_the_starting_top_Å": [-0.94, -0.94], "mean_distance_to_the_nearest_like_added_atom_Å": {"F": 12.86}, "the_surface's_atoms": [{"atoms": "1 Si, bonded to 1 F of the added atoms", "rise_Å": -0.04, "Bader_charge_e": [3.33, 3.37], "change_of_Löwdin_charge_e": 0.13, "back_bonds_an_atom": {"before": 3.0, "kept": 3.0}, "kept_back_bonds": {"to": "O", "length_Å": [1.623, 1.607], "ICOHP_eV": [-8.86, -9.16], "ICOBI": [0.744, 0.774]}}], "broken_back_bonds_in_the_cell": 0}, "levels_eV": {"about": "The edges are the highest filled and lowest empty levels on the mesh, from the vacuum over the top face. The whole slab's are often states of its untreated back, so the upper half's take only levels with a third or more of their weight above about the starting slab's middle, and can jump by 1 eV or more as a level crosses that share. They are a thin slab's, which may be surface states, and aren't the bulk's ionisation energy or electron affinity.", "edges": {"r²SCAN+rVV10": {"before": {"whole_slab": [-5.96, -0.47], "upper_half": [-5.96, -0.47]}, "after": {"whole_slab": [-5.82, -0.57], "upper_half": [-5.82, -0.57]}}, "HSE06": {"before": {"whole_slab": [-6.72, -0.58], "upper_half": [-6.72, -0.58]}, "after": {"whole_slab": [-6.58, -0.65], "upper_half": [-6.58, -0.65]}}}, "rise_of_the_vacuum_level_over_the_held_atoms'_potential": {"r²SCAN+rVV10": 0.26, "RPBE": 0.25, "rev-vdW-DF2": 0.25, "HSE06": 0.26}}, "other_structures": {"others_that_r²SCAN+rVV10_relaxed_to_within_0.01_to_0.2_eV_a_cell": 4, "some_with_other_sites_or_bonds (which needn't be the next lowest)": [{"r²SCAN+rVV10_energy_above_this_one_eV_a_cell": 0.64, "added_atoms": "1 F bonded to 1 Si, with at least one of those over 0.6 Å above it. Broken bonds of the surface's own: 0."}]}, "structure": {"about": "Relaxed in r²SCAN+rVV10, in Cartesian Å, and without its 56 deepest atoms.", "cell": [[12.857, 0.0, 0.0], [-2.052, 12.692, 0.0], [0.0, 0.0, 29.0]], "added": ["F 8.61 8.50 10.19"], "others": ["H -0.48 5.54 11.15", "H 4.96 11.90 11.14", "H 3.26 2.36 11.14", "H 8.37 4.68 10.76", "H 0.95 10.97 10.73", "H 12.10 1.48 10.72", "H 4.58 7.83 10.72", "H 5.05 10.46 10.30", "H -0.39 4.09 10.30", "H 3.34 0.92 10.30", "N 4.78 11.43 10.26", "N -0.62 5.08 10.26", "N 3.09 1.90 10.25", "H 6.12 7.89 10.11", "H 9.90 4.86 10.10", "H 2.46 11.22 10.07", "H 0.76 1.70 10.07", "N 5.14 8.12 9.93", "N 8.90 4.87 9.93", "N 1.45 11.32 9.92", "N -0.24 1.81 9.92", "O 0.92 6.93 8.86", "O 4.64 3.74 8.85", "O 8.37 0.58 8.85", "O 10.07 10.12 8.84", "Si -0.34 5.89 8.80", "Si 5.06 12.24 8.79", "Si 3.38 2.71 8.79", "Si 8.81 9.12 8.75", "O 7.46 9.94 8.40", "O 5.81 0.44 8.39", "O 11.22 6.79 8.39", "Si 8.26 4.60 8.39", "O 2.08 3.61 8.39", "Si 0.82 10.97 8.38", "Si 11.98 1.47 8.37", "Si 4.52 7.78 8.37", "O 6.76 5.22 8.35", "O 3.03 8.40 8.33", "O -0.67 11.59 8.32", "O 10.48 2.06 8.32", "O 0.66 9.41 7.97", "O 9.80 12.59 7.96", "O 4.39 6.22 7.96", "O 8.10 3.06 7.92", "Si 1.52 8.05 7.87", "Si 5.26 4.86 7.87", "Si 10.68 11.25 7.85", "Si 8.97 1.70 7.85", "O 9.01 7.95 7.68", "O 5.26 11.12 7.64", "O -0.13 4.78 7.64", "O 3.59 1.59 7.64", "O 9.23 5.35 7.32", "Si 10.03 6.75 7.30", "O 5.51 8.51 7.30", "O 1.80 11.68 7.30", "O 0.11 2.18 7.30", "Si 4.63 0.42 7.29", "Si 0.90 3.60 7.29", "Si 6.29 9.93 7.29"]}, "run_times": ["r²SCAN+rVV10 relaxation of the starting surface in our DFT code, with other functionals' single points, 2 runs (120 atoms): 847 to 1,599 s each on 16 vCPUs (AMD EPYC 9755, Intel Xeon).", "r²SCAN+rVV10 relaxations of a gas in our DFT code, with other functionals' single points, 5 runs (2 to 4 atoms): 29 to 1,851 s each on 8 vCPUs (AMD EPYC).", "r²SCAN+rVV10 relaxations with the treatment undone, in our DFT code (120 atoms): 674 s on 16 vCPUs (Intel Xeon).", "HSE06 single points in our DFT code, from r²SCAN+rVV10's states, 2 runs (118 to 120 atoms): 35 to 45 s each on one H100.", "basin hopping on the learned potentials PET-MAD-XS and PET-MAD-S (1.6), 3 runs (118 atoms): 1,532 to 1,831 s each on 16 vCPUs (AMD EPYC, Intel Xeon).", "r²SCAN+rVV10 relaxations of a coverage's candidates in our DFT code, with other functionals' single points (118 atoms): 2,619 s on 16 vCPUs (Intel Xeon).", "relaxations with a learned potential, and not DFT, 2 runs (118 atoms): 1 s each on one shared H100.", "a look for atoms to remove, on the learned potential PET-MAD-S (1.6): 2 s on 16 vCPUs (Intel Xeon)."]}